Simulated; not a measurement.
{"property": "adsorption energy", "adsorbate": "HfCl4", "adsorbate_name": "hafnium tetrachloride", "adsorbate_formula": "Cl4Hf", "surface": "bare bixbyite In₂O₃(111)", "series": ["Adsorption of compounds of Hf on bare bixbyite In₂O₃(111), changing the ligands", "Adsorption of the compounds MCl4 on bare bixbyite In₂O₃(111), changing the central atom M", "Adsorption of HfCl4 on bare oxides, changing the oxide", "Adsorption of HfCl4 on bixbyite In₂O₃(111), changing how the surface is ended"], "definition": "The energy of the slab with one adsorbate, less those of the relaxed clean slab and the free adsorbate, so that a negative one means binding. It has no zero-point, thermal or spin–orbit term.", "method": "Plane-wave PAW DFT, with a dipole correction and Gaussian smearing of 0.01 eV, extrapolated to none. r²SCAN+rVV10 relaxed the slabs at a cutoff of 570 eV with the Γ point. rev-vdW-DF2, RPBE-D3, HSE06-D3 and ωB97M-V are self-consistent single points on those structures, at 510 eV (570 for ωB97M-V). D3 is the dftd3 library's, with zero damping for RPBE and Becke–Johnson damping for HSE06. The free adsorbate is in a box, at Γ. The DFT code's cutoffs are the middle of a smooth edge, and its single points have its search for lower electronic states. The slab's runs have no spin, and that with the adsorbate was tested for a magnetic state.", "slab": "The slab was cut from the bulk crystal, with 3 trilayers, of which the lowest is held. Its back is bare and relaxed. Its cell has 72 O and 48 In, and one adsorbate on one side, which is 0.56 per nm².", "search": "The learned potential PET-MAD with D3 and another learned potential proposed poses from 208 starts and 48 further moves. DFT took a few steps in 12 trials, and went on to relax 5. The search was for the whole molecule, and didn't look for its reactions, whose products may lie much lower. Starts were put in contact, so a barrier may lie between the gas and a structure here.", "known_errors": "Against 25 measured energies of small molecules on bare MgO, TiO₂ and ZnO, r²SCAN+rVV10 passed our check. It missed them by 0.12 eV on average (20% of their mean), always binding too strongly, and changes between like cases by 0.08 eV (23%). The other methods' errors in the energies were 9% in rev-vdW-DF2, 17% in RPBE-D3, 24% in HSE06-D3 and 19% in ωB97M-V. None of those adsorbates had Cl or Hf, so this case counts as unchecked. In 76 adsorptions of molecules on silicon and, less often, its oxide and nitride, mostly weak ones, the mean differences from our values corrected to CCSD(T) were 8% (0.05 eV) for r²SCAN+rVV10, 10% for rev-vdW-DF2, 12% for ωB97M-V, 15% for RPBE-D3 and 17% for HSE06-D3. In 70 random cases, two searches that were at least as thorough as this one differed by over 0.05 eV in five (by up to 1.2 eV, or about 50%), and in a sixth only one of them found a minimum with the molecule whole. So a lower structure is missed in a few per cent or more. In 25 cases, 1.3 to 2 times the area moved the energy by 0.02 eV on average (1%), and 0.19 at most. In 27 cases on nine crystalline faces, a slab half as thick again moved it by 0.01 eV on average (1%) and 0.08 at most, but on rutile TiO₂(110) the thickness moved it by up to 0.3 eV (12%).", "doubts": ["Some of these results are doubtful; see the notes after them."], "adsorption_energy_eV": {"r²SCAN+rVV10": -2.86, "rev-vdW-DF2": -2.38, "RPBE-D3": -2.26, "HSE06-D3": -3.06, "ωB97M-V": -3.02}, "agreement": "The 5 functionals agree on the sign. They span 0.80 eV, or 28% of r²SCAN+rVV10's value.", "lower_product_from_another_start": {"about": "So in r²SCAN+rVV10 the whole adsorbate is at best metastable. The barrier to this wasn't calculated and may be high, and other products may lie lower.", "binding": "It is split into Cl3Hf (bonded to the surface's In and O) and Cl (bonded to the surface's In). Within the adsorbate 1 Hf–Cl bond opened.", "energy_from_the_same_zero_eV": {"r²SCAN+rVV10": -3.62, "rev-vdW-DF2": -2.93, "RPBE-D3": -2.61, "HSE06-D3": -3.79, "ωB97M-V": -3.8}}, "in_r²SCAN+rVV10": {"geometry": {"about": "A bond here is a distance within 0.4 Å of the sum of two covalent radii, or 0.3 Å with H.", "binding": "Its Hf is bonded to 1 O of the surface; 1 of its Cl is bonded to 1 In of the surface.", "bonds_to_the_surface": {"adsorbate Hf (which had bonds to 4 Cl) to surface O (which had bonds to 3 In)": {"ang": [1.96], "bond_index_ICOBI": [0.93]}, "adsorbate Cl (which had bonds to 1 Hf) to surface In (which had bonds to 5 O)": {"ang": [2.66], "bond_index_ICOBI": [0.37]}}, "height_of_its_lowest_Cl_over_the_outermost_O_ang": 0.88, "its_most_changed_bonds_free_and_adsorbed_ang": {"Hf–Cl": [[2.3, 2.882], [2.3, 2.341], [2.3, 2.333], [2.3, 2.32]]}, "largest_move_in_the_slab_but_for_H_ang": {"O": 0.2}, "shortest_distance_to_its_periodic_images_ang": 9.7}, "parts_of_the_energy_eV": {"straining_the_slab": 0.96, "straining_the_adsorbate": 2.71, "joining_the_two_in_those_shapes": -6.53}, "rVV10's_term_within_the_whole_eV": -0.49, "bader_charges_e": {"net_on_the_adsorbate's_atoms": -0.13, "at_its_closest_bonds_before_and_after": {"adsorbate Hf (which had bonds to 4 Cl)": [2.39, 2.46], "surface O (which had bonds to 3 In)": [-1.24, -1.31], "adsorbate Cl (which had bonds to 1 Hf)": [-0.6, -0.7], "surface In (which had bonds to 5 O)": [1.89, 1.93]}}, "dipole_of_the_free_adsorbate_debye": 0.01, "shift_of_the_vacuum_level_on_adsorption_eV": 0.66, "vibrations": {"about": "Harmonic and unscaled. The slab is fixed but for atoms bonded to the adsorbate (unless 6.5 or more times as heavy as their partner), so some modes are partly the slab's. The zero-point change is with all of it fixed. The adsorbed list has only modes with over 12% of their kinetic energy on the adsorbate, so it may lack the Hf–O stretching against the surface, in which mostly the slab's lighter atom moves. Modes against the surface are rough, and those under 100 cm⁻¹ aren't listed.", "free_per_cm": [398, 396, 396, 383, 103, 103, 103, 103, 103], "adsorbed_per_cm": [377, 371, 363, 349, 220, 209, 191, 154, 147, 139, 118, 109], "change_of_zero_point_energy_on_adsorption_eV": 0.01}, "other_relaxed_structures": [{"binding": "Its Hf is bonded to 1 O of the surface; 2 of its Cl are each bonded to 1 In of the surface. Within the slab 1 In–O bond opened.", "closest_bonds": ["adsorbate Hf (which had bonds to 4 Cl) to surface O (which had bonds to 3 In), 1.93 Å", "adsorbate Cl (which had bonds to 1 Hf) to surface In (which had bonds to 5 O), 2.65 Å"], "energy_from_the_same_zero_eV": -2.75}, {"binding": "Its Hf is bonded to 2 O of the surface; 3 of its Cl are each bonded to 1 In of the surface.", "closest_bonds": ["adsorbate Hf (which had bonds to 4 Cl) to surface O (which had bonds to 3 In), 2.05 Å", "adsorbate Hf (which had bonds to 4 Cl) to surface O (which had bonds to 4 In), 2.27 Å"], "energy_from_the_same_zero_eV": -2.7}], "structure": {"about": "In Å, from the slab's nearest atom, with z along the outward normal.", "cell_ang": [[14.324, 0.0, 0.0], [-7.162, 12.405, 0.0], [0.0, 0.0, 29.0]], "adsorbate": ["Hf -0.39 -0.22 1.90", "Cl 1.80 -0.29 2.68", "Cl -1.14 1.76 2.87", "Cl -3.02 -0.16 0.74", "Cl -1.12 -2.33 2.61"], "nearest_atoms_of_the_slab": ["O 0.00 0.00 0.00", "In -1.67 1.20 -1.10", "In -3.32 -2.19 -1.42", "O -1.80 -0.69 -2.06", "O -3.58 1.74 -1.88", "O -5.09 -1.11 -1.65", "O 3.43 -0.03 -0.23", "In -5.52 1.09 -1.28", "O -1.59 -3.15 -0.74", "In -0.06 -1.88 -1.42", "O -1.72 3.27 -0.56", "In 1.78 1.04 -1.05"]}}, "orbital_levels_from_the_vacuum_eV": {"about": "A thin slab's edges differ from a thick crystal's, and may be those of either face. An empty level within 1.2 eV of the vacuum is left out.", "r²SCAN+rVV10": {"clean_slab_over_the_whole_zone": {"highest_filled": -6.5, "lowest_empty": -5.09}, "free_adsorbate": {"highest_filled": -8.66, "lowest_empty": -2.77}, "with_the_adsorbate_on_the_mesh": {"highest_filled": -7.18, "lowest_empty": -5.72, "shares_of_those_on_the_adsorbate": [0.0, 0.01]}}, "HSE06": {"clean_slab_over_the_whole_zone": {"highest_filled": -7.18, "lowest_empty": -4.79}, "free_adsorbate": {"highest_filled": -9.29, "lowest_empty": -2.47}, "with_the_adsorbate_on_the_mesh": {"highest_filled": -7.9, "lowest_empty": -5.46, "shares_of_those_on_the_adsorbate": [0.01, 0.01]}}}, "notes_on_the_results": {"doubts": ["It counts as whole, but has 1 Hf–Cl bond stretched by over 18%, and so has gone part of the way to a reaction."]}, "runs_below": "They are those on the slab with its adsorbate, and any that ran out of memory. The references' had like inputs, and are left out with their warnings. The first steps were stopped after six on purpose, which the DFT code can call a failure.", "run_times": ["relaxations with a learned potential, and not DFT (125 atoms): 28 s on one shared H100.", "search for poses with the learned potential PET-MAD-S 1.6.0 and D3 (125 atoms): 1,371 s on 16 vCPUs (AMD EPYC).", "r²SCAN+rVV10 first steps from several poses in the DFT code, 4 runs (125 atoms): 252 to 767 s each on 8 vCPUs (AMD EPYC).", "r²SCAN+rVV10 relaxation, 4 runs (125 atoms): 66 to 317 s each on 8 vCPUs (AMD EPYC).", "r²SCAN+rVV10 forces at displaced structures, for vibrations, in the DFT code (125 atoms): 2,360 s on 8 vCPUs (AMD EPYC).", "r²SCAN+rVV10 single point, 4 runs (125 atoms): 104 to 261 s each on 16 vCPUs (AMD EPYC).", "rev-vdW-DF2 and RPBE single points, 2 runs (125 atoms): 61 to 75 s each on 8 vCPUs (AMD EPYC).", "HSE06 single point, 2 runs (125 atoms): 20 to 23 s each on one H200.", "ωB97M-V single point (125 atoms): 33 s on one H200.", "ωB97M-V single point (125 atoms): 32 s on one H100."]}